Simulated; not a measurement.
{"material": "amorphous Sb₂₁Si₁₅Te₆₄", "nominal_atomic_percent": {"Sb": 21.0, "Si": 15.0, "Te": 64.0}, "how_its_cells_were_made": "A learned potential (a NEP) cooled 6 melts of about 100 atoms (starting temperature 1200 K) at 0.7 K/ps, under 0.3 GPa, and another, PET-MAD, annealed them. VASP, in r²SCAN+rVV10 without spin, then relaxed each glass's atoms and volume at 0 K. The melts were cooled under a load, which was chosen to bring six trial glasses near their measured densities. So fast a quench leaves more disorder than a real glass has, and the composition may really crystallise or unmix.", "cell": "Number 4 of 6. One cell's values scatter about the glass's.", "atoms_in_the_cell": {"Sb": 22, "Si": 15, "Te": 66}, "structure": {"method": "A learned potential's quench, last relaxed in r²SCAN+rVV10 by our DFT code.", "cubic_cell_side_angstrom": 15.456, "positions_angstrom": {"Sb": [[12.23, 5.61, 2.49], [10.91, 13.63, 10.4], [5.17, 1.49, 4.81], [9.97, 8.44, 0.55], [4.66, 5.98, 5.0], [3.24, 9.72, 4.45], [13.36, 6.75, 14.09], [1.04, 15.25, 0.3], [0.46, 7.7, 2.01], [0.15, 3.69, 0.97], [6.97, 10.69, 4.26], [11.84, 14.12, 7.68], [8.36, 9.1, 12.36], [12.81, 4.92, 6.41], [5.23, 7.59, 8.9], [3.91, 1.12, 12.31], [0.82, 0.34, 4.34], [4.27, 3.35, 8.51], [9.08, 7.34, 4.52], [6.9, 8.51, 14.81], [5.1, 5.34, 12.46], [6.18, 12.16, 8.04]], "Si": [[1.2, 0.67, 8.06], [12.54, 8.88, 7.76], [0.22, 12.27, 3.28], [15.18, 13.07, 14.94], [9.75, 1.21, 11.99], [13.19, 0.16, 13.37], [4.49, 10.91, 12.86], [8.76, 12.36, 0.13], [2.99, 13.66, 8.87], [9.15, 0.63, 6.21], [4.17, 3.28, 15.4], [8.13, 1.74, 2.25], [14.92, 8.6, 10.6], [14.13, 6.47, 10.09], [9.59, 0.46, 14.25]], "Te": [[9.35, 5.9, 2.1], [3.18, 3.34, 5.83], [10.59, 11.04, 14.57], [4.26, 8.61, 13.88], [15.35, 5.25, 3.38], [14.49, 13.76, 4.94], [2.3, 13.35, 2.52], [2.03, 11.19, 11.96], [2.91, 3.35, 2.12], [6.42, 5.61, 7.27], [12.68, 7.62, 5.55], [1.9, 2.26, 9.88], [14.67, 10.0, 8.5], [0.46, 10.13, 4.62], [14.93, 1.69, 6.57], [5.06, 0.99, 14.98], [0.76, 6.59, 14.91], [8.98, 3.61, 11.84], [11.75, 15.41, 15.42], [9.35, 13.45, 2.36], [4.87, 14.44, 10.31], [6.46, 3.41, 3.08], [6.33, 2.98, 11.19], [12.64, 4.14, 0.17], [9.38, 13.59, 6.35], [9.8, 9.99, 3.69], [9.97, 11.03, 9.83], [1.9, 8.44, 11.23], [3.29, 7.92, 2.26], [7.38, 6.84, 10.85], [6.43, 11.09, 11.32], [10.1, 1.7, 4.0], [12.66, 8.29, 1.5], [6.62, 11.05, 0.66], [2.93, 7.7, 6.44], [7.02, 14.94, 2.41], [13.3, 9.29, 12.33], [8.73, 2.57, 15.41], [12.2, 1.39, 11.4], [0.8, 10.83, 14.62], [10.14, 6.84, 13.69], [13.81, 13.21, 12.84], [14.09, 4.91, 11.99], [9.76, 4.15, 5.47], [6.43, 7.81, 3.44], [15.25, 1.53, 13.69], [14.02, 11.76, 1.37], [2.32, 14.2, 13.17], [14.5, 1.27, 2.28], [7.98, 14.03, 13.88], [11.7, 7.4, 9.74], [11.11, 1.39, 7.59], [8.55, 15.2, 10.32], [5.97, 13.31, 5.48], [5.92, 5.13, 15.23], [15.09, 5.29, 8.14], [2.7, 3.77, 13.38], [0.53, 14.05, 9.4], [3.47, 11.28, 8.26], [6.94, 1.53, 7.06], [10.63, 10.42, 7.19], [10.67, 5.16, 8.21], [6.96, 9.66, 6.89], [3.08, 15.04, 6.71], [3.21, 5.67, 9.69], [4.39, 12.8, 14.56]]}}, "density": {"method": "The volume that VASP's r²SCAN+rVV10 gave after the learned potential's quench.", "known_error": "It was about 4% under the measured density in 32 chalcogenide glasses and films.", "g_per_cm3": 5.18}, "thermal_conductivity": {"method": "Calculated by the harmonic theory of Allen and Feldman, in r²SCAN+rVV10 without spin, by our plane-wave PAW DFT code. That relaxed the cell's atoms again at its volume, to 0.003 eV/Å, and found its force constants by perturbation theory, at 300 eV and Γ. They were interpolated to 4×4×4 wavevectors, with the long-ranged forces of the Born charges. A mode's diffusivity sums its couplings to the others by the heat flux, and we gave that sum's delta function a Gaussian's standard deviation of 0.28 meV, which is four spacings of the lower half of the modes. The modes have Bose–Einstein statistics, and the structure is frozen at every temperature. Anharmonicity, the long free paths of sound waves, any electrons' heat and a film's interfaces are left out.", "known_error": "It usually reads low, and it failed its check on changes. For about 35 chalcogenide glasses and films at room temperature, it gave a median of about 0.75 of the measured value, and 0.6 to 1.15 for eight in ten. Most bulk selenides read about 0.7, as did Ge₂Sb₂Te₅, the best-measured film, while one laboratory's films and two Te-rich glasses mostly read high. It followed the changes among bulk Ge–Ga–Se glasses, but among like tellurides it did worse than assuming none. Other temperatures are unchecked, and many such glasses soften or crystallise below 600 K.", "at_300_k_w_per_m_k": 0.126, "along_x_y_and_z_at_300_k_w_per_m_k": [0.114, 0.131, 0.133], "by_temperature_w_per_m_k": {"100 K": 0.118, "150 K": 0.122, "200 K": 0.124, "250 K": 0.125, "300 K": 0.126, "400 K": 0.127, "500 K": 0.127, "600 K": 0.127}}, "dielectric_response": {"method": "Perturbation theory in r²SCAN+rVV10 by our DFT code, on one shifted k-point, with the ions' part from the harmonic modes at Γ. One soft mode can dominate that part in a cell.", "known_error": "These weren't checked against measurements, and defect levels in a quenched cell's gap can inflate them. In 99 chalcogenide cells the electronic constant was a median 6% above that of a method in VASP, and the static one 9%. In this cell, the program warned that the k-points may be too few for this response.", "electronic_dielectric_constant": 14.4, "static_dielectric_constant": 35.3, "mean_born_charges_e": {"Sb": 3.14, "Si": 2.06, "Te": -1.51}}, "run_times": ["r²SCAN+rVV10 relaxation, perturbation theory with a field and Allen–Feldman sums in our DFT code (103 atoms): 3,033 s on 16 vCPUs (AMD EPYC)."]}